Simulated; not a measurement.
{"formula": "Ti2Co2In", "space_group": "Cmmm", "property": "vacancy", "of": {"defect": "Ti vacancy", "ends_as": "Co on Ti's site beside a vacancy of Co", "charge": 0}, "method": {"name": "r²SCAN supercell, relaxed in a fixed cell", "program": "dft", "known_error": "In 25 pure metals the vacancy's energy was 0.3 eV from the measured one on average and up to 1.1 eV off; no alloy or metallic compound was checked, and of magnetic compounds only two oxides, whose O vacancies were 0.3 and 0.9 eV too high."}, "notes": ["It is in an antiferromagnetic supercell of 80 atoms that repeats every 9.8 Å.", "In the compound the chemical potential of Ti is at most its element's, and wherever it is lower, the vacancy costs less by as much.", "The remaining notes are on the crystal's structure and ground state.", "r²SCAN puts the magnetic metals Cr, Fe and Co too low in energy beside many of their compounds, so one that has been made can seem unstable, most of all where that element is among its competing phases.", "r²SCAN can give a metal moments that are too large, or that the real one lacks, and can choose the wrong order."], "caution": "The crystal's structure or ground state is in some doubt; see the notes after the results.", "structure": {"cell": {"a": 3.879, "b": 13.448, "c": 2.966}, "sites": [["Ti", "4i", 0, 0.1562, 0], ["Co", "4j", 0, 0.3098, 0.5], ["In", "2c", 0.5, 0, 0.5]], "relaxed_in": "r²SCAN", "starting_structure": "a calculated one from the Alexandria database"}, "values": {"formation_energy_with_its_atom_put_in_its_element_eV": 2.93, "the_same_with_no_atom_moved_eV": 3.6, "element_as": "ω-Ti (space group P6/mmm, lower in r²SCAN than its usual form)", "change_of_net_moment_muB": 1.7}, "ground_state": {"method": "r²SCAN", "program": "dft", "energy_above_hull_meV_per_atom": 118, "magnetic_order": "antiferromagnetic"}, "notes_on_the_results": {"notes": ["Relaxing moves the nearest atoms: 6 Co by between 2.35 Å inwards and 0.01 Å outwards; 2 Ti by 0.02 Å inwards. One Co atom moves into the empty site and leaves its own, so the defect is an antisite beside a vacancy of Co. The distances that shorten by 0.4 Å or more, to under 3.6 Å, are 1 Co–Co from 2.97 to 2.41 Å, 2 Co–Co from 3.89 to 2.48 Å, 1 Co–Co from 4.88 to 2.48 Å, 1 Co–Ti from 4.87 to 2.96 Å, 1 Co–Ti from 4.64 to 3.17 Å, 1 Co–In from 3.92 to 3.20 Å and 2 more, which may include new bonds.", "A learned potential (PET-OMat) gave DFT its first guess. It also pushed the atoms around this vacancy to look for other minima, and the lowest that it reached in that way led DFT to the form that counts. Such a search can miss a still lower one. The calculation didn't finish for further starting structures for Ti, which might be lower.", "The remaining notes are on the crystal's structure and ground state.", "Another structure of this formula, one built by analogy with a form of Ti₂Ni₂In, in space group P4/mbm, lies 23 meV per atom below the crystal."]}, "run_times": {"this_property": ["The learned potential PET-OMat, relaxations of a supercell with a vacancy (79 atoms, 1 defect position): 38 s on 16 vCPUs (AMD EPYC).", "r²SCAN relaxation in a fixed cell, 2 runs (16 k-points, spin-polarised): 4.8 min (79 atoms, 6 steps) and 7.6 min (80 atoms, 4 steps) on 16 vCPUs.", "r²SCAN relaxation in a fixed cell, with its SCF unconverged, 2 runs (79 atoms, 16 k-points, spin-polarised): 1.8 h (3 steps) and 1.8 h (2 steps) on 16 vCPUs (Intel Xeon).", "r²SCAN relaxation in a fixed cell, unfinished, 2 runs (79 atoms, 16 k-points, spin-polarised): 5.0 h each on 32 vCPUs.", "r²SCAN single point, 2 runs (spin-polarised): 23 s (10 atoms, 1,024 k-points) and 4.9 min (79 atoms, 16 k-points) on 16 vCPUs (Intel Xeon).", "r²SCAN single point (10 atoms, 128 k-points, spin-polarised): 13 s on 4 vCPUs (AMD EPYC).", "r²SCAN single point (79 atoms, 128 k-points, spin-polarised): 20 min on 32 vCPUs (Intel Xeon).", "Together these used 392 vCPU-hours.", "Its runs, timed or not, include those on the perfect crystal, but not any shared ones behind its element's energy."]}}